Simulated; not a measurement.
{"formula": "Sr3MoN4", "space_group": "C2/c", "property": "spin–orbit splittings at the band edges", "method": {"name": "r²SCAN with spin–orbit coupling", "program": "dft", "known_error": "In our tests on 11 semiconductors with no atom heavier than tellurium, r²SCAN's split-off energies were typically 5% under the measured ones (in Carrier and Wei, arXiv:cond-mat/0403409), while its gaps are usually too narrow, and its spin splittings have had only one test against measurement (Sakano et al., arXiv:1205.3005)."}, "notes": ["The bands, and so the gap, were made self-consistent with spin–orbit coupling, with no atom moved.", "The crystal has an inversion, which with time reversal keeps every level twofold, so no band's spins are split.", "The remaining notes are on the crystal's structure and ground state.", "The gap in r²SCAN is typically 20 to 30% too narrow, by our tests."], "structure": {"cell": {"a": 17.855, "b": 10.307, "c": 9.899, "beta": 98}, "sites": [["Sr", "4e", 0, 0.0136, 0.25], ["Sr", "8f", 0.0219, 0.3392, 0.588], ["Sr", "8f", 0.1537, 0.2344, 0.0998], ["Sr", "8f", 0.1773, 0.1279, 0.4542], ["Sr", "8f", 0.1859, 0.4651, 0.7983], ["Mo", "4e", 0, 0.3346, 0.25], ["Mo", "8f", 0.1758, 0.1479, 0.7882], ["N", "8f", 0.0505, 0.2224, 0.3776], ["N", "8f", 0.065, 0.4335, 0.1568], ["N", "8f", 0.0978, 0.2536, 0.8359], ["N", "8f", 0.1396, 0.0023, 0.6921], ["N", "8f", 0.2348, 0.2468, 0.684], ["N", "8f", 0.2396, 0.0947, 0.9432]], "relaxed_in": "r²SCAN", "starting_structure": "a measured one from the Crystallography Open Database"}, "values": {"r²SCAN_gap_without_the_coupling_eV": 2.35, "r²SCAN_gap_with_the_coupling_eV": 2.35, "valence_top_at": "Γ", "conduction_bottom_at": "Γ", "valence_spin_splitting_meV": 0, "valence_spin_splitting_coefficient_α_eV_Å": 0, "conduction_spin_splitting_meV": 0, "conduction_spin_splitting_coefficient_α_eV_Å": 0}, "ground_state": {"method": "r²SCAN", "program": "dft", "energy_above_hull_meV_per_atom": 0, "magnetic_order": "none"}, "notes_on_the_results": {"notes": ["Without the coupling, neither edge is a threefold level that lies clear of the other bands, so no split-off energy is given."]}, "run_times": {"this_property": ["r²SCAN+SOC single point with band energies (48 atoms, 18 k-points, with a search for the band edges over many further k-points): 2.0 min on 16 vCPUs (AMD EPYC)."]}}